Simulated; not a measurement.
{"formula": "ZrTa2N", "space_group": "P4/nmm", "property": "shifts of the vibrations at Γ with pressure", "method": {"name": "harmonic modes at Γ, from force constants by perturbation theory in r²SCAN, in cells with 2% less and more volume, with the shape and atoms relaxed", "program": "The DFT code, with our own scripts for the modes and their slopes", "known_error": "In our only test on a metal, Sb, the slope was nearly twice the measured one, while in 14 insulators without moments, half of 62 measured slopes, all under 10 cm⁻¹ per GPa, were met within 0.4."}, "notes": ["A Grüneisen parameter is −d ln ν/d ln V, and a slope is that times the frequency over the bulk modulus, both at zero pressure and 0 K.", "In our tests, two codes' Grüneisen parameters differed by up to 0.15 for lines above 170 cm⁻¹, and mostly by up to 0.4 for those from 90 to 150, and none under 90 was compared. For a line near 90 cm⁻¹ that pressure softens fast, they were −5.9 and −4.4.", "In our tests on 20 non-magnetic metals in r²SCAN, 1.5 times the k-points along each axis changed the highest line's Grüneisen parameter by 3% or less in 18, and by 10 and 14% in the other two.", "The k-points can move a metal's low modes far: in our tests a denser mesh raised one by half in one metal, and made a large imaginary one real in another.", "The values leave out spin–orbit coupling."], "caution": "Some of these results are doubtful; see the notes after them.", "structure": {"origin_choice": 2, "cell": {"a": 3.323, "c": 11.156}, "sites": [["Zr", "2c", 0.25, 0.25, 0.0991], ["Ta", "2c", 0.25, 0.25, 0.4263], ["Ta", "2c", 0.25, 0.25, 0.7122], ["N", "2c", 0.25, 0.25, 0.8998]], "relaxed_in": "r²SCAN", "starting_structure": "a calculated one from the Alexandria database"}, "values": {"highest_mode_slope_cm-1_per_GPa": 3.8, "highest_mode_gruneisen_parameter": 1.51, "least_gruneisen_parameter_of_modes_from_50_cm-1": 0.7, "modes": [{"frequency_cm-1": 77, "symmetry": "Eg", "allowed_in": "Raman", "gruneisen_parameter": 0.7, "slope_cm-1_per_GPa": 0.2, "kinetic_energy_and_motion": "Ta 91%"}, {"frequency_cm-1": 91, "symmetry": "Eu", "allowed_in": "infrared", "gruneisen_parameter": 0.8, "slope_cm-1_per_GPa": 0.3, "kinetic_energy_and_motion": "Zr 52%, Ta 41%"}, {"frequency_cm-1": 125, "symmetry": "A2u", "allowed_in": "infrared", "gruneisen_parameter": 1.5, "slope_cm-1_per_GPa": 0.9, "kinetic_energy_and_motion": "Ta 67%, Zr 31%"}, {"frequency_cm-1": 142, "symmetry": "A1g", "allowed_in": "Raman", "gruneisen_parameter": 1.5, "slope_cm-1_per_GPa": 1.0, "kinetic_energy_and_motion": "Ta 99%"}, {"frequency_cm-1": 163, "symmetry": "A1g", "allowed_in": "Raman", "gruneisen_parameter": 1.5, "slope_cm-1_per_GPa": 1.2, "kinetic_energy_and_motion": "Ta 97%"}, {"frequency_cm-1": 164, "symmetry": "Eu", "allowed_in": "infrared", "gruneisen_parameter": 1.1, "slope_cm-1_per_GPa": 0.8, "kinetic_energy_and_motion": "Ta 81%, Zr 17%"}, {"frequency_cm-1": 167, "symmetry": "A2u", "allowed_in": "infrared", "gruneisen_parameter": 1.8, "slope_cm-1_per_GPa": 1.4, "kinetic_energy_and_motion": "Ta 52%, Zr 48%"}, {"frequency_cm-1": 168, "symmetry": "Eg", "allowed_in": "Raman", "gruneisen_parameter": 1.5, "slope_cm-1_per_GPa": 1.1, "kinetic_energy_and_motion": "Ta 64%, Zr 35%"}, {"frequency_cm-1": 200, "symmetry": "Eg", "allowed_in": "Raman", "gruneisen_parameter": 1.26, "slope_cm-1_per_GPa": 1.2, "kinetic_energy_and_motion": "Zr 54%, Ta 45%"}, {"frequency_cm-1": 221, "symmetry": "A1g", "allowed_in": "Raman", "gruneisen_parameter": 1.18, "slope_cm-1_per_GPa": 1.2, "kinetic_energy_and_motion": "Zr 94%"}, {"frequency_cm-1": 452, "symmetry": "Eg", "allowed_in": "Raman", "gruneisen_parameter": 1.84, "slope_cm-1_per_GPa": 3.8, "kinetic_energy_and_motion": "N 97%; stretches Zr–N"}, {"frequency_cm-1": 467, "symmetry": "Eu", "allowed_in": "infrared", "gruneisen_parameter": 1.8, "slope_cm-1_per_GPa": 3.9, "kinetic_energy_and_motion": "N 89%; stretches Zr–N"}, {"frequency_cm-1": 542, "symmetry": "A2u", "allowed_in": "infrared", "gruneisen_parameter": 1.38, "slope_cm-1_per_GPa": 3.5, "kinetic_energy_and_motion": "N 95%; stretches Ta–N and Zr–N"}, {"frequency_cm-1": 545, "symmetry": "A1g", "allowed_in": "Raman", "gruneisen_parameter": 1.51, "slope_cm-1_per_GPa": 3.8, "kinetic_energy_and_motion": "N 96%; stretches Ta–N and Zr–N"}], "bulk_modulus_GPa": 216, "percent_change_of_axes_for_1_percent_of_volume": {"a": 0.37, "c": 0.26}}, "ground_state": {"method": "r²SCAN", "program": "dft", "energy_above_hull_meV_per_atom": 36, "magnetic_order": "none"}, "notes_on_the_results": {"notes": ["If it's really a metal, free electrons largely hide the infrared lines.", "A separate calculation of its harmonic spectrum, by frozen waves, found no imaginary mode at its own wavevectors."]}, "run_times": {"this_property": ["r²SCAN relaxation in a fixed cell, 5 runs (8 atoms, 726 k-points): from 8 s (1 step) to 18 s (4 steps) on 16 vCPUs, summing to 61 s.", "r²SCAN DFPT Γ-point phonons with their ground state, 3 runs (8 atoms, 726 k-points): 4.6 to 6.1 min each on 16 vCPUs (Intel Xeon), summing to 16 min.", "Together these used 4.5 vCPU-hours."]}}